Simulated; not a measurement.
{"formula": "K4PbF6", "space_group": "R-3c", "property": "orbital make-up of the electronic states", "method": {"name": "r²SCAN, with Löwdin's projections of the states", "program": "our DFT code", "known_error": "In our tests on 61 crystals, our DFT code and VASP agreed within 0.05 eV on a centre and 1 point on a share nine times in ten, but another choice of orbitals often changes a share by 10 to 60% of itself, and typically moves a centre by 0.1 eV, or by 0.3 for an early metal's d and 0.7 for a metal's p."}, "notes": ["Our DFT code projects the states on free atoms' orbitals, made orthogonal by Löwdin's method, and our own script averages over energy, so counts and shares are approximate.", "A shell's centre is the mean energy of the middle 80% of its filled states, over all its element's atoms, and its marks are the means around their 10% and 90% points. Its count includes its share of the bonds, so a formally empty shell has one too.", "What a shell has below the lowest energy that is counted, as in the 2s bands of N, O and F, is left out, so its count can be short.", "Energies are from the valence-band top, and states are counted down to −12 eV, or −17 for K 3p and Pb 6s. A shell may have gaps between its marks, so its centre is a mean and needn't be a level. Weight in a distant band can pull a mark far out, and the centre too.", "The shares of the highest filled and the lowest empty state are means over any states that are degenerate with them. Those within 0.3 eV can differ, since a flatter band nearby can outweigh that state.", "These states are calculated without spin–orbit coupling, which would split Pb 6p.", "The remaining notes are on the crystal's structure and ground state.", "Without spin–orbit coupling, the gap in r²SCAN of a halide of Tl or Pb is typically about 10% too narrow.", "With spin–orbit coupling a gap in r²SCAN is usually too narrow, so it needn't be nearer the real one than the gap without."], "caution": "Some of these results are doubtful; see the notes after them.", "values": {"filled_shells": {"K 3p": {"electrons_per_atom": 6.0, "centre_eV": -11.82, "lower_mark_eV": -12.0, "upper_mark_eV": -11.7}, "Pb 6s": {"electrons_per_atom": 1.8, "centre_eV": -4.87, "lower_mark_eV": -6.7, "upper_mark_eV": -0.1}, "Pb 6p": {"electrons_per_atom": 0.8, "centre_eV": -3.32, "lower_mark_eV": -5.6, "upper_mark_eV": -3.1}, "F 2p": {"electrons_per_atom": 5.8, "centre_eV": -2.51, "lower_mark_eV": -3.3, "upper_mark_eV": -2.0}}, "shares_within_0.3_eV_of_the_valence_band_top_percent": {"F 2p": 66, "Pb 6s": 29, "the rest": 5}, "shares_within_0.3_eV_of_the_conduction_band_bottom_percent": {"Pb 6p": 48, "F 2p": 10, "Pb 6s": 2, "the rest": 41}, "shares_of_the_highest_filled_state_percent": {"F 2p": 67, "Pb 6s": 30, "the rest": 3}, "shares_of_the_lowest_empty_state_percent": {"Pb 6p": 50, "F 2p": 10, "the rest": 40}}, "structure": {"cell": {"a": 10.589, "c": 13.118}, "sites": [["K", "6a", 0, 0, 0.25], ["K", "18e", 0.3578, 0, 0.25], ["Pb", "6b", 0, 0, 0], ["F", "36f", 0.0301, 0.1955, 0.3897]], "relaxed_in": "r²SCAN", "starting_structure": "a calculated one from the Materials Cloud three-dimensional crystals database, as copied in the data set Massive Atomic Diversity"}, "ground_state": {"method": "r²SCAN", "program": "our DFT code", "energy_above_hull_meV_per_atom": 57, "magnetic_order": "none"}, "notes_on_the_results": {"notes": ["The highest energy at which K 3p holds most of the states is −11.68 eV, and the next band begins 4.90 eV above that.", "The rest of the states lies in shells that aren't named, such as most elements' outer s, or in no orbital, as between the atoms. At the conduction-band bottom it is so large that the named shells are a poor description. Most metals' empty p shells aren't projected on, so their neighbours' counts and shares take in part of that weight."]}, "run_times": {"this_property": ["Our DFT code, r²SCAN single point with density of states (22 atoms, 4×4×4 k-mesh, 8×8×8 k-mesh for the density of states): 25 s on 16 vCPUs (AMD EPYC)."]}}